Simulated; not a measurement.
{"formula": "VSBr", "space_group": "P2_1/m", "property": "effective masses", "method": {"name": "r²SCAN+rVV10 without spin–orbit coupling or phonons, as the bare bands' conductivity masses, averaged over each edge's carriers at 300 K", "program": "The DFT code and BoltzTraP2 26.3.1"}, "notes": ["The layers lie in the ab plane.", "A carrier's mass is the harmonic mean over directions.", "The distance to the next band is the least at one k-point, among the states within 0.1 eV of the edge.", "A density-of-states mass is that of one band with both spins which would hold as many carriers.", "The moments are held in their order, which a real crystal may have lost at 300 K. Another order, even of nearly the same energy, can halve or double a heavy mass.", "Coordinates of k are in the reciprocal axes of the conventional cell.", "The remaining notes are on the crystal's structure and ground state.", "Without a U, the gap in r²SCAN+rVV10 of a compound with moments on an open d shell can be several times too narrow.", "r²SCAN+rVV10 can choose the wrong magnetic order, or give one to a crystal that really has none."], "caution": "Some of these results are doubtful; see the notes after them.", "structure": {"cell": {"a": 6.06, "b": 3.544, "c": 6.403, "beta": 108.48}, "sites": [["V", "2e", 0.1998, 0.25, 0.4954], ["S", "2e", 0.9943, 0.25, 0.7377], ["Br", "2e", 0.503, 0.25, 0.2661]], "relaxed_in": "r²SCAN+rVV10", "starting_structure": "a calculated one from the Alexandria database"}, "values": {"electron_mass_mₑ": 4.1, "electron_masses_by_direction_mₑ": {"at 2° from a": 2.8, "along b": 2.8, "at 2° from the normal to the ab plane": 41}, "electron_mass_within_layers_mₑ": 2.8, "electron_density_of_states_mass_mₑ": 4.0, "effective_density_of_conduction_states_at_300_K_per_cm3": 2e+20, "conduction_bottom_at": "zone-boundary point k = (0, 0, 0.5)", "distance_to_the_next_conduction_band_of_its_spin_eV": 0.0, "distance_to_the_conduction_bottom_of_the_other_spin_eV": 0.3, "hole_mass_mₑ": 2.3, "hole_masses_by_direction_mₑ": {"along c": 1.5, "along b": 2.0, "normal to the bc plane": 7.1}, "hole_mass_within_layers_mₑ": 2.8, "hole_density_of_states_mass_mₑ": 1.4, "effective_density_of_valence_states_at_300_K_per_cm3": 4.3e+19, "valence_top_at": "zone-boundary point k = (0.5, 0, −0.5)", "distance_to_the_next_valence_band_of_its_spin_eV": 0.55, "distance_to_the_valence_top_of_the_other_spin_eV": 1.46}, "ground_state": {"method": "r²SCAN+rVV10", "program": "dft", "energy_above_hull_meV_per_atom": 6, "magnetic_order": "ferromagnetic", "kind_of_order_is_decided_in_this_method": false}, "notes_on_the_results": {"notes": ["HSE06 puts the conduction bottom near k = (0.33, 0, 0), so the electrons' masses may differ from these.", "The gap of these bands, 0.51 eV, is well under HSE06's, 1.23, but HSE06 can overstate the gaps of such compounds, so either may be the nearer.", "The real crystal may be a metal, without these band edges.", "The remaining notes are on the crystal's structure and ground state.", "The magnetic order is undecided, since the lowest states are too close to rank with confidence.", "The gap depends on the order: in r²SCAN+rVV10 and on the same k-points, another state, with opposed spins and no net moment, has a gap that is 0.16 eV wider."], "on_the_method": {"known_error": "We have no test on magnets or on bands as narrow as its electrons', whose masses depend strongly on the functional, and whose real carriers often hop as small polarons."}}, "run_times": {"this_property": ["r²SCAN+rVV10 single point with band energies, 5 runs (6 atoms, 288 k-points, spin-polarised): from 9 s (bands at 294 k-points) to 30 s (bands at 320 k-points) on 16 vCPUs, summing to 1.7 min.", "BoltzTraP2, band interpolation and Boltzmann transport (6 atoms, 7 bands, 630 irreducible k-points): 9 s on 4 vCPUs (Intel Xeon).", "Together these used 27 vCPU-minutes."]}}